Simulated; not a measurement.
{"series": "Te on N in AlN", "what_changes": "the dopant's concentration, and with it the shape of its ordered array", "about": "These values are gathered from the members' own records, and the series may have further members that aren't given here. A pair of members is compared in the methods that have both. The methods disagree on it if two put it in opposite orders, each by more than any stated margin, and it's otherwise too close to tell if one is within that margin. Signs are counted likewise. A percentage is null where the mean size is within the margin. Agreement between methods doesn't show that they're right.", "quantities": [{"quantity": "free electrons for each dopant, with holes negative", "methods_and_checks": ["Plane-wave PAW calculations in VASP 6.6.1 (our patched build) of ordered supercells with the undoped lattice, on r²SCAN's structures (with rVV10 in a layered host), with no spin–orbit coupling. Our own script unfolds their bands onto the host's."], "members": [{"member": "1.39% of the N sites (6.7×10²⁰ cm⁻³)", "note": "It lowers its site's symmetry to the point group m. In r²SCAN, TASK and LAK it has a moment. In r²SCAN a band edge isn't well defined. In TASK and LAK other states lie between the host's edges, so the cell's own gap is narrower.", "r²SCAN": 0.0, "TASK": 0.0, "LAK": 0.0}, {"member": "2.78% of the N sites (1.3×10²¹ cm⁻³)", "note": "It lowers its site's symmetry to the point group m. In HSE06, r²SCAN, TASK and LAK it has a moment. In HSE06, r²SCAN, TASK and LAK a band edge isn't well defined.", "HSE06": 0.0, "r²SCAN": 0.0, "TASK": 0.0, "LAK": 0.0}, {"member": "6.25% of the N sites (3.0×10²¹ cm⁻³)", "note": "The dopant's neighbours lie only 2.49 Å from the next dopant's, so this structure and its levels may be peculiar to this array. In HSE06, r²SCAN, TASK and LAK it has a moment. In HSE06, r²SCAN, TASK and LAK a band edge isn't well defined.", "HSE06": 0.0, "r²SCAN": 0.0, "TASK": 0.0, "LAK": 0.0}], "agreement": {"margin": 0.15, "all methods": {"on_each_member's_sign": {"agree": 0, "disagree": 0, "too_close_to_tell": 3}, "on_each_pair's_order": {"agree": 0, "disagree": 0, "too_close_to_tell": 3}}, "TASK against r²SCAN": {"on_each_member's_sign": {"agree": 0, "disagree": 0, "too_close_to_tell": 3}, "on_each_pair's_order": {"agree": 0, "disagree": 0, "too_close_to_tell": 3}, "mean_difference": 0.0, "mean_absolute_difference_as_percent_of_the_mean_size": null, "mean_absolute_difference_in_changes_between_members_as_percent_of_their_mean_size": null}, "LAK against r²SCAN": {"on_each_member's_sign": {"agree": 0, "disagree": 0, "too_close_to_tell": 3}, "on_each_pair's_order": {"agree": 0, "disagree": 0, "too_close_to_tell": 3}, "mean_difference": 0.0, "mean_absolute_difference_as_percent_of_the_mean_size": null, "mean_absolute_difference_in_changes_between_members_as_percent_of_their_mean_size": null}, "HSE06 against r²SCAN": {"on_each_member's_sign": {"agree": 0, "disagree": 0, "too_close_to_tell": 2}, "on_each_pair's_order": {"agree": 0, "disagree": 0, "too_close_to_tell": 1}, "mean_difference": 0.0, "mean_absolute_difference_as_percent_of_the_mean_size": null, "mean_absolute_difference_in_changes_between_members_as_percent_of_their_mean_size": null}}}, {"quantity": "the gap between the cell's own filled and empty bands, at the undoped lattice, in eV", "methods_and_checks": ["Plane-wave PAW calculations in VASP 6.6.1 (our patched build) of ordered supercells with the undoped lattice, on r²SCAN's structures (with rVV10 in a layered host), with no spin–orbit coupling. Our own script unfolds their bands onto the host's. It's over the k-points that were run, and counts the dopant's own bands. It's negative where they overlap, and isn't given where the carriers are clearly free or a band is partly filled."], "members": [{"member": "1.39% of the N sites (6.7×10²⁰ cm⁻³)", "note": "It lowers its site's symmetry to the point group m. In r²SCAN, TASK and LAK it has a moment. In r²SCAN a band edge isn't well defined. In TASK and LAK other states lie between the host's edges, so the cell's own gap is narrower.", "r²SCAN": 0.929, "TASK": 1.495, "LAK": 1.297}, {"member": "2.78% of the N sites (1.3×10²¹ cm⁻³)", "note": "It lowers its site's symmetry to the point group m. In HSE06, r²SCAN, TASK and LAK it has a moment. In HSE06, r²SCAN, TASK and LAK a band edge isn't well defined.", "HSE06": 1.427, "r²SCAN": 1.004, "TASK": 1.589, "LAK": 1.368}, {"member": "6.25% of the N sites (3.0×10²¹ cm⁻³)", "note": "The dopant's neighbours lie only 2.49 Å from the next dopant's, so this structure and its levels may be peculiar to this array. In HSE06, r²SCAN, TASK and LAK it has a moment. In HSE06, r²SCAN, TASK and LAK a band edge isn't well defined.", "HSE06": 1.565, "r²SCAN": 1.194, "TASK": 1.521, "LAK": 1.383}], "agreement": {"margin": 0.01, "all methods": {"on_each_member's_sign": {"agree": 3, "disagree": 0}, "on_each_pair's_order": {"agree": 2, "disagree": 1}}, "TASK against r²SCAN": {"on_each_member's_sign": {"agree": 3, "disagree": 0}, "on_each_pair's_order": {"agree": 2, "disagree": 1}, "mean_difference": 0.493, "mean_absolute_difference_as_percent_of_the_mean_size": 47.3, "mean_absolute_difference_in_changes_between_members_as_percent_of_their_mean_size": 97.4}, "LAK against r²SCAN": {"on_each_member's_sign": {"agree": 3, "disagree": 0}, "on_each_pair's_order": {"agree": 3, "disagree": 0}, "mean_difference": 0.307, "mean_absolute_difference_as_percent_of_the_mean_size": 29.5, "mean_absolute_difference_in_changes_between_members_as_percent_of_their_mean_size": 67.5}, "HSE06 against r²SCAN": {"on_each_member's_sign": {"agree": 2, "disagree": 0}, "on_each_pair's_order": {"agree": 1, "disagree": 0}, "mean_difference": 0.397, "mean_absolute_difference_as_percent_of_the_mean_size": 36.1, "mean_absolute_difference_in_changes_between_members_as_percent_of_their_mean_size": 27.4}}}, {"quantity": "the lattice's mean linear strain over the dopants' density, in Å³", "methods_and_checks": ["r²SCAN in VASP 6.6.1 (our patched build): the stress of an ordered supercell, relaxed at the undoped lattice, over the host's stiffness. Against measured lattices, for 17 dopants in Si, Ge, diamond, GaAs, GaSb and two oxides, the median error in the strain over the dopants' density was 0.25 Å³, or 9%, with every sign right, which passed our check. In those oxides, Nb's in SrTiO₃ was 1% too large, and Sn's in In₂O₃ 37% too small. It has no layered host."], "members": [{"member": "1.39% of the N sites (6.7×10²⁰ cm⁻³)", "note": "It lowers its site's symmetry to the point group m. In r²SCAN, TASK and LAK it has a moment. In r²SCAN a band edge isn't well defined. In TASK and LAK other states lie between the host's edges, so the cell's own gap is narrower.", "r²SCAN": 8.26}, {"member": "2.78% of the N sites (1.3×10²¹ cm⁻³)", "note": "It lowers its site's symmetry to the point group m. In HSE06, r²SCAN, TASK and LAK it has a moment. In HSE06, r²SCAN, TASK and LAK a band edge isn't well defined.", "r²SCAN": 8.33}, {"member": "6.25% of the N sites (3.0×10²¹ cm⁻³)", "note": "The dopant's neighbours lie only 2.49 Å from the next dopant's, so this structure and its levels may be peculiar to this array. In HSE06, r²SCAN, TASK and LAK it has a moment. In HSE06, r²SCAN, TASK and LAK a band edge isn't well defined.", "r²SCAN": 8.58}]}]}